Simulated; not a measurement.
{"material": "amorphous La₂Si₂O₇", "defect": "Fe in place of Si", "method": "These results are calculated by density functional theory, in the hybrid HSE06 unless a key names another functional. The film is modelled by 6 periodic cells, with no surface, which were chosen from 8 for a low energy, a wide gap and few dangling bonds. First the learned potential PET-MAD-S 1.6 quenched them from the melt at about 70 K/ps, with springs to keep hot anions from pairing. r²SCAN then aged each by keeping whichever of over 100 local disturbances lowered it, and r²SCAN+rVV10 relaxed it to zero stress. Plain r²SCAN then relaxed its atoms once more. Each site is a random Si atom of a cell. The film only relaxes about the defect, and isn't melted or annealed with it, so an impurity that was there during growth may be bonded otherwise. Our plane-wave PAW DFT code relaxed each charge at fixed volume and spin, first in r²SCAN (500 eV) from distorted starts and from the neighbouring charges' structures, and then in HSE06 (450 eV) from the best of those, at Γ. Spin–orbit coupling and zero-point motion are left out. Charged cells have Kumagai and Oba's correction, and vertical levels that of Gake et al., both in our own code, with the film's dielectric constants from perturbation theory in r²SCAN, at Γ in one to three of its cells.", "known_error": "In our tests, mostly on vacancies, H and main-group guests in oxides and nitrides, a site's thermodynamic level in HSE06 moved by 0.05 eV in VASP at the same structures (root mean square), by 0.2 in a cell four times as large, and by 0.2 with 60% more starts, which moved a mean of six sites by 0.1. Most hardly moved, and a few by 1 eV or more. Those starts moved HSE06's vertical levels by 0.4 eV, and formation energies in both HSE06 and r²SCAN by 0.2, apart from two sites in Si₃N₄. Where we compared them, HSE06's gaps of such cells lay from about 1.5 eV under measured ones (SiO₂ and AlN) to about 1 over (Nb₂O₅), so whether a level near an edge is in a real film's gap isn't settled.", "check_against_measurements": "In HSE06, eleven vertical levels in amorphous oxides were 0.9 eV from measured absorption, photoemission and detrapping energies (root mean square), which misses our bar of 0.6, though an absorption also has the attraction that these leave out. The error in a change was 1.2 eV, against 2.1 for predicting none. HSE06's thermodynamic levels in two silicate glasses failed against redox potentials in melts: under 80% of pairs were in order, and changes were worse than predicting none. A melt compensates each charge and these cells don't, and the errors follow the defect's charge, by about 1 eV for each unit.", "definitions": "A level is the Fermi level at which two relaxed charges are equal in energy, whatever barrier lies between them. A vertical level keeps the atoms of its first charge, and has no attraction between electron and hole. Each method's edges are its own highest filled and lowest empty levels of the same cell with nothing added. They can be tail states, and they and the film's own traps can lie on the miscoordinated atoms that a fast quench leaves. U is the level at which a charge gains an electron less that at which it loses one. It is given only at sites where every carrier is on or beside the defect, and the spin on the Fe changes in both steps with no bond between anions made or broken, so its mean needn't be the difference of the mean levels. A carrier counts as spread if under about half of it lies in a sphere of 15 atoms' volume. So small a cell can't hold a shallow, hydrogen-like state. A state with no unpaired electron is spin-restricted. Each method has its own state of each charge, which is the lowest that it found, except that one with a spread carrier has to be 0.7 eV lower to count, and one with a carrier trapped elsewhere 0.5 eV. Charges that weren't tried can be lower, as the film itself can trap further carriers. A bond is any contact within 0.45 Å of the covalent radii's sum that no third atom bridges at over 80°. Formation energies have the Fermi level at the method's own valence edge, and exchange atoms with bcc Fe and Si. They leave out what the glass itself gained, where undoing the defect shows a gain. If the Fe held all the change, its formal valence would be the charge plus 4. An atom's spin or share is that in its Voronoi cell.", "charges_tried": ["+1", "0", "−1", "−2", "−3"], "site": "3 of 6", "place_angstrom": [7.58, 8.55, 3.9], "bonds_of_the_Si_that_was_there_in_r2scan": "O at 1.59, O at 1.60, O at 1.62, O at 1.70 Å", "the_host_cells_atoms_by_number_of_bonds_in_r2scan": {"La": {"6": 5, "7": 5, "8": 8, "9": 2}, "O": {"2": 6, "3": 41, "4": 23}, "Si": {"4": 20}}, "structure_before_relaxing_made_from_the_r2scan_host": {"lattice_angstrom": [[11.81, 0.289, 0.08], [0.31, 12.136, 0.123], [0.08, 0.119, 11.095]], "positions_angstrom": {"La1": [2.9, 0.61, 9.01], "La2": [9.07, 11.28, 7.89], "La3": [2.31, 6.81, 6.13], "La4": [4.66, 9.2, 4.37], "La5": [11.25, 7.56, 8.66], "La6": [0.6, 5.82, 1.47], "La7": [6.81, 10.69, 10.8], "La8": [9.57, 10.45, 2.65], "La9": [7.9, 5.48, 3.85], "La10": [0.97, 10.53, 6.26], "La11": [8.56, 6.99, 11.6], "La12": [9.14, 1.71, 4.58], "La13": [5.06, 5.18, 8.79], "La14": [9.19, 1.2, 11.03], "La15": [0.87, 11.96, 1.95], "La16": [0.75, 3.51, 7.18], "La17": [2.43, 9.13, 9.3], "La18": [5.68, 0.38, 2.59], "La19": [8.43, 3.97, 7.58], "La20": [3.41, 3.12, 1.04], "O21": [3.61, 7.03, 4.22], "O22": [7.1, 0.71, 9.63], "O23": [8.94, 7.86, 9.38], "O24": [3.94, 8.6, 0.26], "O25": [1.64, 11.87, 4.22], "O26": [6.65, 7.6, 4.76], "O27": [5.0, 1.09, 6.69], "O28": [6.82, 0.6, 4.6], "O29": [8.92, 9.14, 4.76], "O30": [3.34, 6.92, 8.65], "O31": [2.51, 10.79, 0.04], "O32": [4.67, 9.29, 6.69], "O33": [6.91, 8.97, 8.21], "O34": [2.03, 9.01, 4.79], "O35": [6.86, 9.89, 3.4], "O36": [3.17, 5.23, 2.19], "O37": [11.98, 10.16, 3.12], "O38": [2.94, 4.69, 10.07], "O39": [4.77, 1.83, 10.42], "O40": [10.56, 5.8, 10.9], "O41": [9.24, 3.58, 9.91], "O42": [4.37, 11.6, 4.32], "O43": [10.91, 11.25, 0.69], "O44": [5.34, 5.19, 3.84], "O45": [10.7, 5.78, 3.21], "O46": [1.29, 7.5, 2.7], "O47": [10.44, 9.49, 6.88], "O48": [10.03, 0.85, 8.82], "O49": [5.5, 2.84, 2.14], "O50": [9.65, 4.89, 5.37], "O51": [5.05, 7.22, 2.17], "O52": [1.03, 3.55, 1.19], "O53": [6.73, 11.1, 6.85], "O54": [10.39, 2.67, 6.82], "O55": [5.1, 10.7, 8.98], "O56": [7.32, 4.92, 1.54], "O57": [7.09, 2.51, 0.25], "O58": [8.72, 7.52, 6.82], "O59": [2.34, 10.97, 8.01], "O60": [1.3, 5.56, 8.09], "O61": [6.45, 3.23, 8.85], "O62": [10.83, 12.27, 6.54], "O63": [1.3, 6.91, 10.31], "O64": [0.58, 4.98, 5.29], "O65": [9.18, 10.7, 10.1], "O66": [11.88, 3.7, 9.9], "O67": [11.14, 1.9, 0.81], "O68": [4.91, 10.83, 1.3], "O69": [2.7, 1.45, 5.34], "O70": [0.65, 1.19, 7.76], "O71": [4.4, 5.44, 6.44], "O72": [7.17, 6.17, 8.38], "O73": [11.66, 9.65, 9.78], "O74": [9.96, 8.83, 0.77], "O75": [7.87, 11.76, 1.43], "O76": [10.86, 7.32, 5.41], "O77": [6.65, 8.42, 11.42], "O78": [1.23, 8.38, 7.42], "O79": [2.95, 1.18, 2.58], "O80": [3.14, 2.72, 7.54], "O81": [4.57, 3.16, 5.2], "O82": [2.78, 9.71, 2.43], "O83": [7.78, 1.22, 6.79], "O84": [5.24, 6.3, 10.8], "O85": [10.06, 0.36, 3.17], "O86": [8.05, 2.83, 2.81], "O87": [6.83, 4.41, 5.77], "O88": [8.32, 7.65, 2.77], "O89": [1.84, 1.67, 10.84], "O90": [10.46, 5.19, 8.32], "Si91": [5.71, 10.0, 7.66], "Si92": [2.77, 0.45, 4.03], "Si93": [3.86, 2.16, 6.22], "Si94": [6.98, 3.34, 1.68], "Si95": [10.54, 10.11, 10.84], "Si96": [2.23, 5.96, 9.38], "Si97": [3.55, 10.04, 1.01], "Si98": [6.31, 2.08, 9.98], "Si99": [10.89, 1.29, 7.54], "Si100": [7.85, 7.6, 8.21], "Si101": [5.18, 7.51, 0.56], "Si102": [0.5, 2.51, 0.08], "Si103": [10.47, 4.58, 9.84], "Si104": [1.49, 8.96, 3.25], "Si105": [4.2, 6.11, 3.05], "Si106": [10.94, 5.74, 4.8], "Si107": [9.76, 8.39, 5.94], "Si108": [5.27, 4.61, 5.38], "Si109": [6.45, 0.54, 6.17], "Fe110": [7.58, 8.55, 3.9]}}, "gap_in_hse06_ev": 5.94, "gap_in_r2scan_ev": 4.68, "levels": [{"charges": "+1/0", "above_valence_edge_in_hse06_ev": 1.0, "below_conduction_edge_in_hse06_ev": 4.94, "above_valence_edge_in_r2scan_ev": 0.78}, {"charges": "0/−1", "above_valence_edge_in_hse06_ev": 2.13, "below_conduction_edge_in_hse06_ev": 3.81, "above_valence_edge_in_r2scan_ev": 1.77}, {"charges": "−1/−2", "above_valence_edge_in_hse06_ev": 4.07, "below_conduction_edge_in_hse06_ev": 1.87, "above_valence_edge_in_r2scan_ev": 3.37}, {"charges": "−2/−3", "above_valence_edge_in_hse06_ev": 5.7, "below_conduction_edge_in_hse06_ev": 0.24, "above_valence_edge_in_r2scan_ev": 4.53}], "vertical_levels": [{"from_charge": "+1", "to_charge": "0", "above_valence_edge_in_hse06_ev": 2.59, "below_conduction_edge_in_hse06_ev": 3.35}, {"from_charge": "0", "to_charge": "+1", "above_valence_edge_in_hse06_ev": -0.28, "below_conduction_edge_in_hse06_ev": 6.21, "notes_on_hse06": ["Here it lies within the valence band."]}, {"from_charge": "0", "to_charge": "−1", "above_valence_edge_in_hse06_ev": 3.76, "below_conduction_edge_in_hse06_ev": 2.18}, {"from_charge": "−1", "to_charge": "0", "above_valence_edge_in_hse06_ev": 0.52, "below_conduction_edge_in_hse06_ev": 5.42}, {"from_charge": "−1", "to_charge": "−2", "above_valence_edge_in_hse06_ev": 5.4, "below_conduction_edge_in_hse06_ev": 0.53}, {"from_charge": "−2", "to_charge": "−1", "above_valence_edge_in_hse06_ev": 2.54, "below_conduction_edge_in_hse06_ev": 3.4}, {"from_charge": "−3", "to_charge": "−2", "above_valence_edge_in_hse06_ev": 4.41, "below_conduction_edge_in_hse06_ev": 1.53}], "u_by_charge_in_hse06_ev": {"0": 1.14, "−1": 1.94, "−2": 1.63}, "states_in_hse06": [{"charge": "+1", "unpaired_electrons": 3, "carriers": "on or beside the defect", "lowest_of_the_charges_tried_at_fermi_levels": "below 1.00 eV", "formation_energy_in_r2scan_ev": 4.54, "correction_included_in_hse06_ev": 0.17, "bonds_of_the_added_Fe": "O at 1.61, O at 1.63, O at 1.66, O at 1.91 Å", "atoms_with_most_spin": [{"atom": "Fe110", "spin": 2.4}, {"atom": "O26", "spin": 0.2, "from_the_added_atom_angstrom": 1.6, "bonds": "Fe at 1.61, La at 2.56, La at 3.08 Å"}, {"atom": "O35", "spin": 0.17, "from_the_added_atom_angstrom": 1.6, "bonds": "Fe at 1.63, La at 2.56, La at 2.87, La at 3.08 Å"}, {"atom": "O29", "spin": 0.11, "from_the_added_atom_angstrom": 1.9, "bonds": "Si at 1.62, Fe at 1.91, La at 2.43 Å"}], "other_minima": [{"uncorrected_energy_over_this_in_hse06_ev": 0.46, "unpaired_electrons": 1}, {"uncorrected_energy_over_this_in_hse06_ev": 0.57, "unpaired_electrons": 3}, {"uncorrected_energy_over_this_in_hse06_ev": 1.29, "unpaired_electrons": 1}], "unpaired_electrons_tried_in_either_method": [1, 3], "starts": {"HSE06": 8, "r²SCAN": 16}, "largest_force_ev_per_angstrom": 0.028, "relaxed_positions_of_atoms_that_moved_over_0.15_angstrom": {"La4": [4.49, 9.26, 4.31], "La7": [6.73, 10.84, 10.78], "La9": [8.05, 5.24, 3.81], "La11": [8.38, 7.0, 11.45], "La13": [5.15, 5.33, 8.83], "La18": [5.6, 0.51, 2.56], "O26": [6.41, 7.64, 4.82], "O29": [9.18, 9.29, 4.72], "O38": [3.1, 4.76, 10.13], "O39": [4.83, 1.72, 10.5], "O58": [8.62, 7.68, 6.65], "O71": [4.53, 5.51, 6.48], "O72": [7.26, 6.14, 8.22], "O74": [9.81, 8.8, 0.8], "O77": [6.71, 8.68, 11.68], "O84": [5.65, 6.57, 10.76], "O88": [8.24, 7.51, 2.91], "Si101": [5.27, 7.68, 0.62], "Fe110": [7.57, 8.48, 4.08]}}, {"charge": "0", "unpaired_electrons": 4, "carriers": "on or beside the defect", "lowest_of_the_charges_tried_at_fermi_levels": "above 1.00 eV and below 2.13 eV", "formation_energy_in_r2scan_ev": 5.32, "bonds_of_the_added_Fe": "O at 1.67, O at 1.72, O at 1.75, O at 1.96 Å", "atoms_with_most_spin": [{"atom": "Fe110", "spin": 3.26}, {"atom": "O26", "spin": 0.22, "from_the_added_atom_angstrom": 1.7, "bonds": "Fe at 1.67, La at 2.52, La at 2.75 Å"}, {"atom": "O35", "spin": 0.21, "from_the_added_atom_angstrom": 1.7, "bonds": "Fe at 1.72, La at 2.42, La at 2.73, La at 3.07 Å"}, {"atom": "O88", "spin": 0.16, "from_the_added_atom_angstrom": 1.8, "bonds": "Fe at 1.75, La at 2.31, La at 2.38 Å"}], "other_minima": [{"uncorrected_energy_over_this_in_hse06_ev": 0.06, "unpaired_electrons": 4}, {"uncorrected_energy_over_this_in_hse06_ev": 0.15, "unpaired_electrons": 4}], "unpaired_electrons_tried_in_either_method": [0, 2, 4], "starts": {"HSE06": 5, "r²SCAN": 19}, "largest_force_ev_per_angstrom": 0.016, "relaxed_positions_of_atoms_that_moved_over_0.15_angstrom": {"La11": [8.39, 6.97, 11.49], "La13": [5.13, 5.33, 8.82], "O26": [6.49, 7.55, 4.59], "O29": [9.19, 9.21, 4.59], "O35": [6.72, 9.99, 3.52], "O38": [3.07, 4.77, 10.13], "O46": [1.32, 7.55, 2.54], "O58": [8.57, 7.74, 6.65], "O72": [7.23, 6.18, 8.23], "O76": [10.86, 7.26, 5.55], "O77": [6.69, 8.65, 11.71], "O84": [5.62, 6.57, 10.72], "O88": [8.37, 7.33, 2.72], "Si101": [5.25, 7.66, 0.61], "Fe110": [7.57, 8.51, 3.75]}}, {"charge": "−1", "unpaired_electrons": 5, "carriers": "on or beside the defect", "lowest_of_the_charges_tried_at_fermi_levels": "above 2.13 eV and below 4.07 eV", "formation_energy_in_r2scan_ev": 7.09, "correction_included_in_hse06_ev": 0.04, "bonds_of_the_added_Fe": "O at 1.80, O at 1.81, O at 1.92, O at 1.98 Å", "atoms_with_most_spin": [{"atom": "Fe110", "spin": 4.11}, {"atom": "O26", "spin": 0.34, "from_the_added_atom_angstrom": 1.8, "bonds": "Fe at 1.81, La at 2.36, La at 2.44 Å"}, {"atom": "O35", "spin": 0.24, "from_the_added_atom_angstrom": 1.8, "bonds": "Fe at 1.80, La at 2.27, La at 2.44 Å"}, {"atom": "O88", "spin": 0.14, "from_the_added_atom_angstrom": 1.9, "bonds": "Fe at 1.92, La at 2.37, La at 2.37, La at 2.46 Å"}], "other_minima": [{"uncorrected_energy_over_this_in_hse06_ev": 0.49, "unpaired_electrons": 5}], "unpaired_electrons_tried_in_either_method": [1, 3, 5], "starts": {"HSE06": 5, "r²SCAN": 27}, "largest_force_ev_per_angstrom": 0.046, "relaxed_positions_of_atoms_that_moved_over_0.15_angstrom": {"La2": [9.14, 11.34, 8.2], "La3": [2.47, 6.76, 6.23], "La4": [4.7, 9.14, 4.53], "La5": [11.32, 7.75, 8.84], "La6": [0.99, 5.72, 1.26], "La7": [6.64, 10.71, 10.96], "La8": [10.62, 8.6, 2.63], "La9": [7.82, 5.69, 3.83], "La10": [0.81, 10.41, 6.24], "La11": [8.45, 6.63, 11.27], "La12": [8.99, 1.49, 4.55], "La13": [5.1, 5.02, 8.86], "La14": [9.05, 0.89, 11.64], "La15": [0.63, 11.9, 2.22], "La17": [2.8, 9.2, 9.08], "La18": [5.46, 0.3, 2.76], "La20": [3.38, 2.92, 1.03], "O23": [8.94, 7.66, 9.12], "O24": [4.16, 8.67, 0.28], "O25": [1.48, 12.0, 4.44], "O26": [6.61, 7.63, 4.42], "O27": [4.97, 1.03, 6.84], "O28": [6.69, 0.57, 4.71], "O29": [9.06, 9.33, 4.45], "O30": [3.52, 6.87, 8.59], "O31": [2.33, 10.51, -0.07], "O32": [4.62, 9.14, 6.88], "O34": [2.23, 8.89, 4.86], "O35": [6.26, 10.06, 3.15], "O36": [3.17, 5.06, 2.22], "O37": [12.16, 10.13, 3.55], "O38": [2.96, 4.91, 10.32], "O39": [4.81, 2.15, 10.27], "O40": [10.94, 5.99, 10.79], "O41": [9.02, 4.44, 9.98], "O42": [4.16, 11.55, 4.53], "O43": [10.92, 10.78, 1.04], "O45": [11.11, 6.08, 3.08], "O46": [1.22, 7.68, 2.51], "O48": [9.95, 1.03, 9.04], "O50": [9.76, 5.02, 5.11], "O51": [5.02, 6.99, 2.07], "O52": [0.94, 3.44, 1.15], "O56": [7.39, 4.77, 1.65], "O57": [7.21, 2.54, 0.11], "O58": [8.47, 7.68, 6.52], "O59": [2.28, 11.03, 7.88], "O60": [1.41, 5.55, 8.19], "O61": [6.64, 3.2, 8.73], "O62": [10.87, 12.28, 6.81], "O63": [1.52, 7.19, 10.27], "O64": [0.63, 5.22, 5.36], "O65": [9.02, 10.74, 10.5], "O66": [11.68, 3.61, 9.9], "O67": [11.16, 1.69, 0.72], "O68": [4.61, 11.18, 1.07], "O69": [2.67, 1.55, 5.47], "O70": [0.62, 1.34, 7.94], "O71": [4.53, 5.34, 6.47], "O72": [7.08, 6.14, 8.09], "O73": [11.28, 10.04, 9.47], "O74": [10.25, 8.4, 0.29], "O75": [7.43, 11.92, 1.45], "O76": [10.74, 7.52, 5.18], "O77": [6.82, 8.44, 11.67], "O79": [2.86, 1.19, 2.75], "O81": [4.7, 3.05, 5.25], "O83": [7.78, 1.04, 6.87], "O84": [5.63, 6.43, 10.66], "O85": [10.11, 0.51, 3.06], "O86": [8.07, 2.43, 2.6], "O87": [6.96, 4.35, 5.69], "O88": [8.56, 7.45, 2.43], "O90": [10.65, 5.25, 8.2], "Si92": [2.65, 0.48, 4.21], "Si94": [7.01, 3.19, 1.63], "Si96": [2.35, 6.08, 9.41], "Si99": [10.86, 1.37, 7.75], "Si100": [7.79, 7.57, 8.0], "Si101": [5.34, 7.52, 0.58], "Si103": [10.56, 4.8, 9.77], "Si104": [1.7, 8.96, 3.34], "Si106": [11.04, 5.92, 4.69], "Si107": [9.61, 8.57, 5.77], "Si109": [6.4, 0.44, 6.28], "Fe110": [7.51, 8.78, 3.35]}}, {"charge": "−2", "unpaired_electrons": 4, "carriers": "on or beside the defect", "lowest_of_the_charges_tried_at_fermi_levels": "above 4.07 eV and below 5.70 eV", "formation_energy_in_r2scan_ev": 10.46, "correction_included_in_hse06_ev": 0.34, "bonds_of_the_added_Fe": "O at 1.87, O at 1.98, O at 2.03, O at 2.31, O at 2.33 Å", "atoms_with_most_spin": [{"atom": "Fe110", "spin": 3.63}, {"atom": "O35", "spin": 0.11, "from_the_added_atom_angstrom": 1.9, "bonds": "Fe at 1.87, La at 2.27, La at 2.36, La at 3.06 Å"}], "other_minima": [{"uncorrected_energy_over_this_in_hse06_ev": 0.13, "unpaired_electrons": 4}], "unpaired_electrons_tried_in_either_method": [0, 2, 4], "starts": {"HSE06": 6, "r²SCAN": 21}, "largest_force_ev_per_angstrom": 0.021, "relaxed_positions_of_atoms_that_moved_over_0.15_angstrom": {"La2": [9.15, 11.27, 8.15], "La3": [2.45, 6.74, 6.17], "La4": [4.83, 9.07, 4.45], "La5": [11.33, 7.81, 8.86], "La6": [1.04, 5.77, 1.24], "La7": [6.63, 10.75, 11.03], "La8": [10.6, 8.57, 2.64], "La9": [7.79, 5.81, 3.87], "La10": [0.82, 10.39, 6.2], "La11": [8.44, 6.58, 11.25], "La12": [8.96, 1.75, 4.6], "La13": [5.07, 5.03, 8.86], "La14": [9.0, 0.99, 11.44], "La15": [0.54, 11.99, 2.33], "La17": [2.92, 9.19, 8.98], "La18": [5.5, 0.3, 2.78], "La20": [3.35, 2.87, 1.09], "O21": [3.56, 6.84, 4.17], "O22": [6.94, 0.67, 9.66], "O23": [8.96, 7.64, 9.11], "O24": [4.22, 8.79, 0.29], "O25": [1.56, 11.94, 4.48], "O26": [6.62, 7.63, 4.32], "O27": [5.02, 1.07, 6.9], "O28": [6.7, 0.69, 4.74], "O29": [9.12, 9.19, 4.41], "O30": [3.52, 6.84, 8.52], "O31": [2.39, 10.56, -0.27], "O32": [4.69, 9.15, 6.85], "O34": [2.29, 8.92, 4.77], "O35": [6.16, 10.1, 2.93], "O36": [3.17, 5.01, 2.23], "O37": [12.14, 10.15, 3.54], "O38": [2.94, 4.95, 10.32], "O39": [4.75, 2.24, 10.25], "O40": [10.96, 6.02, 10.76], "O41": [9.06, 4.4, 10.0], "O42": [4.24, 11.55, 4.56], "O43": [10.88, 10.93, 0.99], "O45": [11.24, 6.08, 3.09], "O46": [1.28, 7.75, 2.42], "O47": [10.29, 9.45, 6.85], "O48": [9.91, 1.04, 9.07], "O50": [9.82, 4.93, 5.05], "O51": [4.94, 6.98, 2.04], "O57": [7.14, 2.62, 0.09], "O58": [8.52, 7.54, 6.49], "O59": [2.33, 11.03, 7.84], "O61": [6.62, 3.22, 8.7], "O62": [10.93, 12.23, 6.91], "O63": [1.56, 7.25, 10.23], "O64": [0.68, 5.12, 5.35], "O65": [8.99, 10.75, 10.46], "O66": [11.72, 3.63, 9.92], "O68": [4.54, 11.38, 0.96], "O69": [2.69, 1.48, 5.55], "O70": [0.62, 1.33, 8.03], "O71": [4.56, 5.33, 6.47], "O72": [7.1, 6.11, 8.12], "O73": [11.23, 10.12, 9.43], "O74": [10.3, 8.47, 0.27], "O75": [7.48, 12.01, 1.41], "O76": [10.82, 7.42, 5.24], "O77": [6.85, 8.44, 11.78], "O79": [2.89, 1.21, 2.83], "O80": [3.19, 2.84, 7.63], "O81": [4.67, 3.04, 5.27], "O82": [2.81, 9.89, 2.34], "O83": [7.83, 1.09, 6.9], "O84": [5.6, 6.55, 10.6], "O85": [10.22, 0.65, 3.38], "O86": [8.08, 2.48, 2.54], "O87": [6.96, 4.29, 5.69], "O88": [8.67, 7.3, 2.3], "O90": [10.65, 5.23, 8.19], "Si92": [2.71, 0.44, 4.26], "Si93": [3.9, 2.16, 6.37], "Si96": [2.34, 6.1, 9.38], "Si97": [3.47, 10.2, 0.86], "Si99": [10.86, 1.34, 7.8], "Si100": [7.83, 7.53, 7.98], "Si101": [5.34, 7.58, 0.59], "Si103": [10.58, 4.81, 9.77], "Si104": [1.71, 9.04, 3.27], "Si105": [4.2, 5.93, 3.04], "Si106": [11.1, 5.85, 4.69], "Si107": [9.64, 8.48, 5.74], "Si108": [5.39, 4.48, 5.39], "Fe110": [7.46, 8.76, 2.86]}}, {"charge": "−3", "unpaired_electrons": 3, "carriers": "on or beside the defect", "lowest_of_the_charges_tried_at_fermi_levels": "above 5.70 eV", "formation_energy_in_r2scan_ev": 14.99, "correction_included_in_hse06_ev": 0.92, "bonds_of_the_added_Fe": "O at 1.90, O at 2.01, O at 2.15, O at 2.21 Å", "atoms_with_most_spin": [{"atom": "Fe110", "spin": 3.21}, {"atom": "La8", "spin": -0.13, "from_the_added_atom_angstrom": 3.0, "bonds": "O at 2.35, O at 2.38, O at 2.39, O at 2.41, O at 2.64, O at 2.71, O at 2.81, O at 3.05 Å"}], "other_minima": [{"uncorrected_energy_over_this_in_hse06_ev": 0.08, "unpaired_electrons": 3}, {"uncorrected_energy_over_this_in_hse06_ev": 0.1, "unpaired_electrons": 5, "carriers": "some trapped elsewhere in the film"}, {"uncorrected_energy_over_this_in_hse06_ev": 0.22, "unpaired_electrons": 3}, {"uncorrected_energy_over_this_in_hse06_ev": 0.32, "unpaired_electrons": 3, "carriers": "some trapped elsewhere in the film"}, {"uncorrected_energy_over_this_in_hse06_ev": 0.32, "unpaired_electrons": 5, "carriers": "some trapped elsewhere in the film"}, {"uncorrected_energy_over_this_in_hse06_ev": 0.46, "unpaired_electrons": 5, "carriers": "some trapped elsewhere in the film"}], "unpaired_electrons_tried_in_either_method": [1, 3, 5], "starts": {"HSE06": 7, "r²SCAN": 25}, "largest_force_ev_per_angstrom": 0.037, "relaxed_positions_of_atoms_that_moved_over_0.15_angstrom": {"La1": [2.74, 0.58, 9.06], "La2": [9.12, 11.28, 8.18], "La4": [4.85, 9.08, 4.41], "La5": [11.33, 7.88, 8.86], "La6": [1.04, 5.86, 1.21], "La7": [6.75, 10.6, 11.34], "La8": [10.54, 8.73, 2.62], "La9": [7.75, 5.89, 3.9], "La11": [8.54, 6.62, 11.32], "La12": [8.94, 1.88, 4.61], "La13": [4.96, 4.96, 8.83], "La14": [8.98, 1.05, 11.43], "La15": [0.53, 12.07, 2.37], "La17": [3.04, 9.16, 8.95], "La18": [5.49, 0.38, 2.8], "La20": [3.32, 2.92, 1.09], "O21": [3.56, 6.87, 4.16], "O22": [6.93, 0.67, 9.75], "O23": [8.99, 7.58, 9.14], "O24": [4.16, 8.82, 0.38], "O25": [1.56, 11.98, 4.52], "O26": [6.59, 7.68, 4.4], "O27": [5.01, 1.09, 6.93], "O28": [6.7, 0.71, 4.77], "O29": [9.16, 9.14, 4.53], "O30": [3.44, 6.78, 8.4], "O31": [2.45, 10.62, -0.35], "O32": [4.75, 9.2, 6.83], "O33": [7.09, 8.89, 8.08], "O34": [2.31, 8.97, 4.73], "O35": [6.15, 10.12, 2.79], "O37": [12.12, 10.22, 3.58], "O38": [2.76, 4.86, 10.18], "O39": [4.7, 2.25, 10.27], "O40": [11.0, 6.03, 10.72], "O41": [9.07, 4.38, 10.07], "O42": [4.25, 11.6, 4.56], "O43": [10.96, 10.98, 0.99], "O45": [11.27, 6.16, 3.06], "O46": [1.3, 7.86, 2.37], "O47": [10.28, 9.36, 6.95], "O48": [9.88, 1.09, 9.06], "O50": [9.83, 4.9, 4.93], "O51": [5.01, 7.03, 2.08], "O55": [5.22, 10.47, 9.09], "O57": [7.1, 2.66, 0.13], "O58": [8.6, 7.36, 6.52], "O59": [2.41, 11.04, 7.85], "O61": [6.58, 3.19, 8.75], "O62": [10.91, 12.2, 6.94], "O63": [1.59, 7.28, 10.19], "O65": [9.02, 10.8, 10.49], "O66": [11.72, 3.63, 9.92], "O68": [4.55, 11.44, 0.95], "O69": [2.69, 1.51, 5.58], "O70": [0.6, 1.32, 8.02], "O71": [4.51, 5.33, 6.44], "O72": [7.05, 6.09, 8.22], "O73": [11.24, 10.21, 9.41], "O74": [10.41, 8.51, 0.23], "O75": [7.53, 12.14, 1.53], "O77": [6.74, 8.19, 11.39], "O79": [2.86, 1.28, 2.86], "O80": [3.21, 2.9, 7.64], "O81": [4.69, 3.03, 5.27], "O82": [2.73, 10.05, 2.31], "O83": [7.82, 1.18, 6.94], "O84": [5.02, 6.41, 10.63], "O85": [10.23, 0.76, 3.44], "O86": [8.03, 2.63, 2.61], "O87": [6.95, 4.32, 5.72], "O88": [8.67, 7.33, 2.35], "O90": [10.58, 5.16, 8.17], "Si91": [5.86, 9.92, 7.72], "Si92": [2.71, 0.49, 4.28], "Si93": [3.91, 2.18, 6.39], "Si96": [2.26, 6.1, 9.3], "Si97": [3.46, 10.27, 0.84], "Si99": [10.85, 1.34, 7.79], "Si100": [7.87, 7.46, 7.99], "Si103": [10.58, 4.81, 9.76], "Si104": [1.7, 9.13, 3.25], "Si106": [11.12, 5.83, 4.63], "Si108": [5.37, 4.49, 5.39], "Si109": [6.45, 0.55, 6.35], "Fe110": [7.61, 8.92, 2.97]}}]}